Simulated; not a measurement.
{"formula": "Sc4Ag3Ga", "space_group": "P4/mmm", "property": "orbital make-up of the electronic states", "method": {"name": "r²SCAN, with Löwdin's projections of the states", "program": "our DFT code", "known_error": "In our tests on 61 crystals, our DFT code and VASP agreed within 0.05 eV on a centre and 1 point on a share nine times in ten, but another choice of orbitals often changes a share by 10 to 60% of itself, and typically moves a centre by 0.1 eV, or by 0.3 for an early metal's d and 0.7 for a metal's p."}, "notes": ["Our DFT code projects the states on free atoms' orbitals, made orthogonal by Löwdin's method, and our own script averages over energy, so counts and shares are approximate.", "A shell's centre is the mean energy of the middle 80% of its filled states, over all its element's atoms, and its marks are the means around their 10% and 90% points. Its count includes its share of the bonds, so a formally empty shell has one too.", "Energies are from the Fermi level, and states are counted down to −12 eV, or −17 for Sc 3d, Ga 4s and Ga 4p. A shell may have gaps between its marks, so its centre is a mean and needn't be a level. Weight in a distant band can pull a mark far out, and the centre too.", "Densities of states are of both spins, and are converged to about 5%, except beside narrow peaks and in dips. Those at the Fermi level are averaged over about 0.1 eV, so beside a steep edge they take in its tail.", "The rest of the states lies in shells that aren't named, such as most elements' outer s, or in no orbital, as between the atoms. Most metals' empty p shells aren't projected on, so their neighbours' counts and shares take in part of that weight.", "The d shell of Sc is wide enough to take in part of the neighbours' states, so its weight in the filled states and at the Fermi level can be too high."], "values": {"filled_shells": {"Sc 3d": {"electrons_per_atom": 1.9, "centre_eV": -1.83, "lower_mark_eV": -5.5, "upper_mark_eV": -0.2}, "Ag 4d": {"electrons_per_atom": 9.7, "centre_eV": -5.39, "lower_mark_eV": -5.8, "upper_mark_eV": -4.7}, "Ga 4s": {"electrons_per_atom": 1.3, "centre_eV": -6.6, "lower_mark_eV": -8.3, "upper_mark_eV": -3.3}, "Ga 4p": {"electrons_per_atom": 2.6, "centre_eV": -2.45, "lower_mark_eV": -5.7, "upper_mark_eV": -0.7}}, "states_at_the_fermi_level_per_eV_per_atom": 0.69, "mean_states_per_eV_per_atom_in_ranges_from_the_fermi_level": {"−1.5 to 0 eV": 0.58, "−0.3 to 0 eV": 0.59, "0 to 0.3 eV": 0.82, "0 to 1.5 eV": 1.1}, "shares_at_the_fermi_level_percent": {"Sc 3d": 67, "Ga 4p": 6, "Ag 4d": 4, "Ga 4s": 1, "the rest": 22}, "states_at_the_fermi_level_per_eV_per_atom_of_its_element": {"Sc 3d": 0.93, "Ag 4d": 0.077, "Ga 4s": 0.034, "Ga 4p": 0.3}}, "structure": {"cell": {"a": 3.401, "c": 13.569}, "sites": [["Sc", "2g", 0, 0, 0.1263], ["Sc", "2g", 0, 0, 0.379], ["Ag", "1c", 0.5, 0.5, 0], ["Ag", "2h", 0.5, 0.5, 0.2539], ["Ga", "1d", 0.5, 0.5, 0.5]], "relaxed_in": "r²SCAN", "starting_structure": "a calculated one from the Alexandria database"}, "ground_state": {"method": "r²SCAN", "program": "our DFT code", "energy_above_hull_meV_per_atom": 19, "magnetic_order": "none"}, "notes_on_the_results": {"notes": ["Within 1.5 eV of the Fermi level the density of states, per eV and atom and averaged over about 0.1 eV, is highest (1.71) at +0.50 eV. It stays above half of that from +0.23 to +0.62 eV. Within 1.5 eV of the Fermi level it is lowest (0.44) at −1.45 eV."]}, "run_times": {"this_property": ["Our DFT code, r²SCAN single point with density of states (8 atoms, 300 k-points, 1,805-point k-mesh for the density of states): 10 s on 16 vCPUs (AMD EPYC)."]}}